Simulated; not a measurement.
{"formula": "Y5ZnSi2", "space_group": "I4/mcm", "property": "relaxed structure and formation energy", "method": {"name": "r²SCAN", "program": "dft", "known_error": "On alloys and other crystals with few anions or none in our tests, it missed measured formation enthalpies by 0.05 eV per atom and volumes by 1.5% on average. Its competing phases and elements may have used any of our builds. Put on one zero, their energies agreed within 0.13 meV per atom in nine of ten, but about one magnetic run in fifty ended in another state."}, "notes": ["A learned potential took the relaxation's first steps, and DFT finished it. No distortion of lower symmetry was looked for, except any that an order of spins or orbitals brings, so the crystal may be unstable against one.", "The hull is built from a list of measured and predicted phases of these elements, in the same method. Most of those were relaxed by a learned potential and then loosely by DFT, which in a few left the potential's cell as it was.", "In our tests the cohesive energies of 22 transition metals missed by 0.4 eV per atom on average, and a compound carries its elements' errors in proportion.", "The states at the Fermi level are averaged over about 0.1 eV.", "A label such as Y1 counts that element's sites, in the structure's order.", "The formation energy is relative to hcp Y (ferromagnetic in r²SCAN, unlike the real metal; the moments lower that metal by about 40 meV per Y atom), hcp Zn and diamond Si.", "Our list of phases has no other structure of this formula, so none was compared."], "structure": {"cell": {"a": 7.519, "c": 14.173}, "sites": [["Y", "4c", 0, 0, 0], ["Y", "16l", 0.1731, 0.6731, 0.1422], ["Zn", "4a", 0, 0, 0.25], ["Si", "8h", 0.3782, 0.8782, 0]], "relaxed_in": "r²SCAN", "before_relaxation": {"source": "a guess, made by putting other elements into a known structure and scaling its cell", "space_group": "I4/mcm", "cell": {"a": 7.532, "c": 14.079}, "sites": [["Y", "4c", 0, 0, 0], ["Y", "16l", 0.1701, 0.6701, 0.1398], ["Zn", "4a", 0, 0, 0.25], ["Si", "8h", 0.3738, 0.8738, 0]]}}, "values": {"formation_energy_eV_per_atom": -0.579, "energy_above_hull_meV_per_atom": 44, "cohesive_energy_eV_per_atom": 4.51, "band_gap_eV": 0.0, "states_at_fermi_level_per_eV_per_atom": 0.7, "unenhanced_sommerfeld_coefficient_mJ_per_K2_per_mol_of_atoms": 1.66, "density_g_per_cm3": 4.69, "volume_Å3_per_atom": 25.04, "magnetic_order": "none", "dimensions_of_bonding": 3, "is_polar": false, "nearest_neighbours_Å": {"Si–Si": 2.59, "Y–Si": 2.97, "Y–Zn": 3.17}, "neighbours": {"Y1": "4 Si at 2.99 Å, 8 Y at 3.43 Å and 2 Zn at 3.54 Å", "Y2": "3 Si (1 at 2.97 and 2 at 3.02 Å), 2 Zn at 3.17 Å and 4 Y (2 at 3.43, 1 at 3.46 and 1 at 3.68 Å)", "Zn": "10 Y (8 at 3.17 and 2 at 3.54 Å)", "Si": "1 Si at 2.59 Å and 8 Y (2 at 2.97, 2 at 2.99 and 4 at 3.02 Å)"}, "lowest_mixture_of_other_formulas": [{"formula": "Y5Si3", "space_group": "P6_3/mcm", "share_of_atoms": 0.667, "formation_energy_eV_per_atom": -0.784, "structure_is_from": "the Materials Project"}, {"formula": "Y2Zn", "space_group": "Pnma", "share_of_atoms": 0.25, "formation_energy_eV_per_atom": -0.273, "structure_is_from": "OQMD"}, {"formula": "YZn", "space_group": "Pm-3m", "share_of_atoms": 0.083, "formation_energy_eV_per_atom": -0.385, "structure_is_from": "the Materials Project"}], "energy_above_that_mixture_meV_per_atom": 44}, "notes_on_the_results": {"notes": ["No lower state came from starting with parallel or opposed spins."]}, "run_times": {"relaxation_and_ground_state": ["The learned potential PET-MAD, first guess at the structure, which DFT may not use (16 atoms): 14 s on 4 vCPUs (AMD EPYC).", "r²SCAN single point, 8 runs (16 atoms): from 11 s (75 k-points, light settings) to 28 s (75 k-points, spin-polarised, light settings) on 4 vCPUs (AMD EPYC), summing to 3.0 min.", "r²SCAN single point, 5 runs (spin-polarised, light settings): from 16 s to 22 s (both of those: 16 atoms, 75 k-points) on 16 vCPUs (AMD EPYC), summing to 94 s.", "r²SCAN relaxation (16 atoms, 5×5×5 k-mesh, 5 steps): 12 s on 16 vCPUs (AMD EPYC).", "r²SCAN single point with band energies (16 atoms, 147 k-points, bands at 70 k-points): 12 s on 16 vCPUs (AMD EPYC).", "Together these used 45 vCPU-minutes."]}}